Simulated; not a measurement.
{"formula": "LiSi", "space_group": "I4_1/a", "property": "Seebeck coefficient against doping and temperature", "of": {"carriers": "holes"}, "method": {"name": "Boltzmann equation at a constant relaxation time, on HSE06's bands with spin–orbit coupling, as our own script fitted them to its levels and r²SCAN's", "program": "The DFT code and BoltzTraP2 26.3.1", "known_error": "In our tests on five undoped semimetals at 300 K, it had the wrong sign in two, and missed the measured coefficients by 8 to 79 μV/K, while it gave another, Fe₂VAl, a false gap of about 1 eV. In later tests with the DFT code on ScAs and WSi₂, whose bands overlap by over 1 eV, it had the right signs, and missed their small coefficients by up to 7 μV/K. In our tests on 16 doped crystals with gaps under 1 eV in r²SCAN, it missed 66 measured coefficients by 20 μV/K in the median, and nine in ten by under 70."}, "notes": ["BoltzTraP2 interpolated the bands from 402 k-points that symmetry leaves distinct, and misses further points near the edges by about 4 meV.", "Each mass is that of one parabolic band with as many holes and the same conductivity or Seebeck coefficient. Those are of the holes alone, and count the undoped crystal's own among them.", "The values without an axis are for grains of all orientations side by side.", "While one sign of carrier conducts, the coefficient depends on how the relaxation time changes with energy, and not on its length. The second set of values has scattering in proportion to the density of states, which in doped crystals missed measurements by more, nearly always falling short, and sometimes had the wrong sign.", "Doping only moves the Fermi level in the static crystal's bands, which is crude at 10²¹ per cm³. Phonon drag and polarons are left out, and whether the crystal can be so doped or so heated isn't calculated."], "caution": "Some of these results are doubtful; see the notes after them.", "values": {"net_doping_per_cm3": [1e+18, 1e+19, 1e+20, 1e+21], "seebeck_coefficient_microvolt_per_K": {"300 K": [340, 191, 118, 37], "600 K": [-10, 233, 193, 74], "900 K": [-30, 38, 221, 106]}, "seebeck_coefficient_with_scattering_by_density_of_states_microvolt_per_K": {"300 K": [255, 89, 27, 5], "600 K": [102, 156, 75, 22], "900 K": [41, 70, 110, 38]}, "seebeck_coefficient_by_axis_microvolt_per_K": {"a": {"300 K": [341, 194, 115, 37], "600 K": [-44, 216, 189, 75], "900 K": [-52, 14, 215, 108]}, "c": {"300 K": [338, 185, 124, 38], "600 K": [74, 268, 200, 74], "900 K": [23, 90, 232, 102]}}, "conductivity_over_relaxation_time_1e18_per_ohm_m_s": {"300 K": [0.086, 0.76, 6.3, 52], "600 K": [0.56, 0.84, 6.1, 51], "900 K": [2.5, 2.5, 6.1, 49]}, "conductivity_over_relaxation_time_by_axis_1e18_per_ohm_m_s": {"a": {"300 K": [0.084, 0.76, 6.3, 49], "600 K": [0.59, 0.84, 6.0, 48], "900 K": [2.6, 2.6, 6.0, 46]}, "c": {"300 K": [0.09, 0.78, 6.3, 58], "600 K": [0.48, 0.83, 6.4, 57], "900 K": [2.3, 2.4, 6.5, 53]}}, "undoped_seebeck_coefficient_microvolt_per_K": {"300 K": -79, "600 K": -57, "900 K": -37}, "undoped_seebeck_coefficient_with_scattering_by_density_of_states_microvolt_per_K": {"300 K": 234, "600 K": 81, "900 K": 37}, "undoped_seebeck_coefficient_by_axis_microvolt_per_K": {"a": {"300 K": -139, "600 K": -90, "900 K": -60}, "c": {"300 K": 79, "600 K": 28, "900 K": 15}}, "undoped_conductivity_over_relaxation_time_1e18_per_ohm_m_s": {"300 K": 0.019, "600 K": 0.56, "900 K": 2.5}, "undoped_conductivity_over_relaxation_time_by_axis_1e18_per_ohm_m_s": {"a": {"300 K": 0.021, "600 K": 0.6, "900 K": 2.6}, "c": {"300 K": 0.016, "600 K": 0.47, "900 K": 2.3}}, "undoped_carriers_of_each_sign_per_cm3": {"300 K": 1.1e+17, "600 K": 3.8e+18, "900 K": 2e+19}, "fermi_level_below_the_valence_band_top_eV": {"300 K": [-0.03, 0.04, 0.15, 0.39], "600 K": [-0.08, -0.02, 0.12, 0.38], "900 K": [-0.07, -0.06, 0.07, 0.35]}, "conductivity_mass_in_electron_masses": {"300 K": [0.34, 0.37, 0.45, 0.54], "600 K": [0.42, 0.43, 0.46, 0.55], "900 K": [0.47, 0.48, 0.49, 0.58]}, "seebeck_mass_in_electron_masses": {"300 K": [0.34, 0.41, 0.95, 1.2], "600 K": [0.71, 0.75, 0.98, 1.3], "900 K": [0.98, 0.99, 1.1, 1.3]}, "highest_power_factor_over_relaxation_time_1e10_W_per_m_K2_s": {"300 K": 10, "600 K": 29, "900 K": 55}, "doping_at_that_power_factor_per_cm3": {"300 K": 2e+20, "600 K": 4e+20, "900 K": 8e+20}, "seebeck_coefficient_at_that_power_factor_microvolt_per_K": {"300 K": 91, "600 K": 119, "900 K": 117}, "with_a_coefficient_of_at_least_100_microvolt_per_K": {"highest_power_factor_over_relaxation_time_1e10_W_per_m_K2_s": {"300 K": 10}, "doping_at_that_power_factor_per_cm3": {"300 K": 2e+20}, "seebeck_coefficient_at_that_power_factor_microvolt_per_K": {"300 K": 101}}, "gap_of_these_bands_eV": 0.23}, "structure": {"origin_choice": 2, "cell": {"a": 9.312, "c": 5.741}, "sites": [["Li", "16f", 0.0806, 0.1147, 0.446], ["Si", "16f", 0.1109, 0.0466, 0.9052]], "relaxed_in": "r²SCAN", "starting_structure": "a measured one from the Crystallography Open Database"}, "ground_state": {"method": "r²SCAN", "program": "dft", "energy_above_hull_meV_per_atom": 0, "magnetic_order": "none"}, "notes_on_the_results": {"notes": ["The bands are r²SCAN's, corrected by a fit to HSE06's own levels at 40 k-points. Near the edges the fit misses a point that is left out of it by about 4 meV, on average.", "The bands have a gap of 0.23 eV, against a gap of 0.03 eV in r²SCAN with spin–orbit coupling.", "Within 0.3 eV of their top, the valence bands have maxima at Γ (one valley).", "If the real crystal has a gap, even HSE06 may leave it too narrow or closed, since the structure was relaxed without one, which can move the bonds that set it.", "The undoped crystal's own electrons and holes change the coefficient by 10 μV/K or more up to 10¹⁸ per cm³ at 300 K, up to 10¹⁹ at 600 K and up to 10²⁰ at 900 K, and the second set's often at heavier doping and lower temperature too. Those values, of which some even have their sign reversed, hang on the gap, and on giving electrons and holes the same relaxation time.", "The undoped values hang on the gap, and the coefficient above all on the assumption that electrons and holes have the same relaxation time. At 300, 600 and 900 K the two sets disagree even in its sign, so the bands alone don't settle it.", "The highest power factor is sought among the dopings of 10¹⁷ to 10²¹ per cm³ that give the coefficient the carriers' own sign, and leave the Fermi level within 0.5 eV of the gap. At 300 K its coefficient is under 100 μV/K in size, so the carriers' own conduction of heat would leave a poor thermoelectric.", "The remaining notes are on the crystal's structure and ground state.", "The ground state's bands, in r²SCAN, touch or overlap only slightly, and that functional can close a real gap."]}, "run_times": {"this_property": ["r²SCAN+SOC single point with band energies, 6 runs (16 atoms, 96 k-points): from 7 s (bands at 10 k-points) to 28 s (bands at 155 k-points) on 16 vCPUs (AMD EPYC), summing to 1.7 min.", "Gaussian-process model of a hybrid's correction to the bands, 3 runs: 1 to 2 s each on 4 vCPUs (AMD EPYC), summing to 4 s.", "HSE06+SOC single point with band energies, 2 runs (16 atoms, 45 k-points, light settings): 72 s (bands at 18 k-points) and 75 s (bands at 13 k-points) on 16 vCPUs (AMD EPYC).", "BoltzTraP2, band interpolation and Boltzmann transport (16 atoms, 7 bands, 402 irreducible k-points): 4 s on 4 vCPUs (AMD EPYC).", "BoltzTraP2, band interpolation and search for valleys (16 atoms, 7 bands, 402 irreducible k-points): 3 s on 4 vCPUs (AMD EPYC).", "Together these used 67 vCPU-minutes."]}}